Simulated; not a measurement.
{"formula": "SrMgAl", "space_group": "Imm2", "property": "orbital make-up of the electronic states", "method": {"name": "r²SCAN, with Löwdin's projections of the states", "program": "our DFT code", "known_error": "In our tests on 61 crystals, our DFT code and VASP agreed within 0.05 eV on a centre and 1 point on a share nine times in ten, but another choice of orbitals often changes a share by 10 to 60% of itself, and typically moves a centre by 0.1 eV, or by 0.3 for an early metal's d and 0.7 for a metal's p."}, "notes": ["Our DFT code projects the states on free atoms' orbitals, made orthogonal by Löwdin's method, and our own script averages over energy, so counts and shares are approximate.", "A shell's centre is the mean energy of the middle 80% of its filled states, over all its element's atoms, and its marks are the means around their 10% and 90% points. Its count includes its share of the bonds, so a formally empty shell has one too.", "Energies are from the Fermi level, and states are counted down to −17 eV. A shell may have gaps between its marks, so its centre is a mean and needn't be a level. Weight in a distant band can pull a mark far out, and the centre too.", "Densities of states are of both spins, and are converged to about 5%, except beside narrow peaks and in dips. Those at the Fermi level are averaged over about 0.1 eV, so beside a steep edge they take in its tail.", "The rest of the states lies in shells that aren't named, such as most elements' outer s, or in no orbital, as between the atoms. Most metals' empty p shells aren't projected on, so their neighbours' counts and shares take in part of that weight.", "The empty d shell of Sr is projected on for the shares, and not for the counts.", "The d shell of Sr is wide enough to take in part of the neighbours' states, so its weight at the Fermi level can be too high."], "caution": "The crystal's structure or ground state is in some doubt; see the notes after the results.", "structure": {"cell": {"a": 5.039, "b": 7.972, "c": 8.578}, "sites": [["Sr", "2a", 0, 0, 0], ["Sr", "2b", 0, 0.5, 0.0844], ["Mg", "4d", 0, 0.2047, 0.382], ["Al", "4d", 0, 0.3209, 0.7121]], "relaxed_in": "r²SCAN", "starting_structure": "a calculated one from the Alexandria database"}, "values": {"filled_shells": {"Al 3p": {"electrons_per_atom": 3.3, "centre_eV": -1.59, "lower_mark_eV": -3.8, "upper_mark_eV": -0.4}}, "states_at_the_fermi_level_per_eV_per_atom": 0.46, "mean_states_per_eV_per_atom_in_ranges_from_the_fermi_level": {"−1.5 to 0 eV": 0.59, "−0.3 to 0 eV": 0.44, "0 to 0.3 eV": 0.48, "0 to 1.5 eV": 0.54}, "shares_at_the_fermi_level_percent": {"Sr 4d": 44, "Al 3p": 32, "the rest": 24}, "states_at_the_fermi_level_per_eV_per_atom_of_its_element": {"Sr 4d": 0.6, "Al 3p": 0.45}}, "ground_state": {"method": "r²SCAN", "program": "our DFT code", "energy_above_hull_meV_per_atom": 50, "magnetic_order": "ferromagnetic", "kind_of_order_is_decided_in_this_method": false}, "notes_on_the_results": {"notes": ["Within 1.5 eV of the Fermi level the density of states, per eV and atom and averaged over about 0.1 eV, is highest (0.74) at −0.90 eV. Within 1.5 eV of the Fermi level it is lowest (0.44) at −0.15 eV.", "The remaining notes are on the crystal's structure and ground state.", "Another structure of this formula, one from Alexandria in space group Imma, lies 15 meV per atom below the crystal.", "The magnetic order is undecided, since no order with opposed spins was tried. DFT often gives a metal weak moments that the real one lacks, so this one's may not be real."]}, "run_times": {"this_property": ["Our DFT code, r²SCAN single point with density of states, 2 runs (6 atoms, 8×8×8 k-mesh, 15×15×15 k-mesh for the density of states, spin-polarised): 67 to 88 s each on 16 vCPUs (Intel Xeon).", "Of these, the runs added for the analysis of the shells (methods run: r²SCAN) used 18 vCPU-minutes.", "Of these, the runs added for the analysis of the Fermi level (methods run: r²SCAN) used 23 vCPU-minutes.", "A calculation may also rest on runs that weren't added for it."]}}